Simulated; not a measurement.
{"material": "amorphous Zr₅₀N₄₀Ir₁₀", "nominal_atomic_percent": {"Ir": 10.0, "N": 40.0, "Zr": 50.0}, "how_its_cells_were_made": "The learned potential PET-MAD-S 1.6 cooled 6 melts of about 100 atoms (starting temperature 3900 to 4200 K) at 86 to 92 K/ps, with its pressure corrected to DFT's, to 45% of their starting temperature, and then to 300 K in a few ps. VASP, in r²SCAN at one k-point, without spin, then relaxed each glass's atoms and volume at 0 K. Springs keep nitrogen atoms from pairing while a cell is hot, so a real melt might lose that nitrogen as gas. So fast a quench leaves more disorder than a real glass has, and the composition may really crystallise or unmix.", "cell": "Number 6 of 6. One cell's values scatter about the glass's.", "atoms_in_the_cell": {"Ir": 10, "N": 40, "Zr": 50}, "structure": {"method": "A learned potential's quench, relaxed in r²SCAN by VASP.", "cubic_cell_side_angstrom": 11.454, "positions_angstrom": {"Ir": [[0.85, 1.71, 4.28], [4.46, 2.62, 9.95], [11.28, 3.73, 6.17], [2.18, 3.8, 4.98], [10.73, 6.1, 1.49], [10.39, 1.99, 2.35], [1.32, 1.18, 1.55], [2.71, 1.21, 8.71], [6.38, 5.44, 7.59], [4.47, 7.31, 5.26]], "N": [[8.12, 3.03, 6.46], [9.58, 9.38, 7.91], [0.32, 9.81, 4.93], [6.38, 6.53, 9.44], [0.14, 3.06, 10.11], [7.52, 3.09, 0.52], [3.63, 10.04, 0.5], [7.7, 0.53, 8.38], [10.85, 0.27, 8.46], [9.17, 6.77, 6.5], [2.09, 9.13, 2.58], [2.67, 5.33, 7.8], [1.89, 5.2, 10.45], [2.8, 10.96, 5.87], [6.71, 5.63, 0.88], [1.3, 6.2, 2.44], [8.48, 0.53, 11.32], [4.53, 10.71, 3.66], [5.16, 1.77, 2.03], [1.33, 8.37, 10.77], [0.67, 7.73, 7.38], [8.48, 3.1, 9.33], [4.07, 6.94, 1.58], [6.73, 9.04, 7.39], [8.19, 10.73, 2.25], [5.18, 2.93, 5.6], [11.04, 10.41, 10.85], [5.76, 11.2, 10.59], [3.78, 7.31, 9.93], [3.25, 4.14, 1.67], [9.62, 0.54, 5.88], [4.07, 9.67, 7.92], [9.2, 5.92, 9.41], [8.53, 9.28, 4.87], [6.42, 8.47, 1.66], [7.39, 2.43, 3.81], [8.44, 8.92, 10.64], [10.59, 9.35, 2.09], [7.84, 6.2, 3.8], [5.7, 0.38, 6.32]], "Zr": [[6.83, 4.2, 4.9], [2.29, 9.13, 6.78], [8.49, 8.54, 2.82], [1.4, 3.55, 8.38], [7.69, 1.45, 1.97], [3.28, 9.43, 9.92], [8.21, 10.47, 6.63], [5.39, 3.75, 0.97], [7.52, 4.84, 10.27], [7.05, 1.67, 10.29], [10.41, 8.31, 0.04], [9.77, 5.8, 4.63], [9.21, 10.79, 9.62], [9.0, 4.82, 7.45], [0.39, 4.19, 2.93], [10.01, 10.77, 4.07], [8.44, 4.76, 1.93], [7.3, 7.48, 5.64], [6.05, 6.63, 2.73], [0.6, 0.91, 10.11], [0.18, 9.44, 8.9], [9.75, 2.65, 11.27], [10.93, 5.25, 10.4], [2.15, 3.33, 0.04], [6.36, 2.44, 7.36], [2.22, 6.7, 0.51], [9.35, 2.41, 4.76], [3.19, 5.71, 3.22], [5.11, 7.78, 8.03], [0.41, 8.03, 3.25], [3.44, 1.5, 6.24], [4.11, 5.12, 9.5], [7.1, 10.04, 0.38], [10.5, 8.44, 6.17], [4.17, 0.65, 0.35], [1.21, 5.99, 6.16], [5.64, 1.26, 4.23], [4.83, 10.01, 5.61], [8.31, 7.72, 8.75], [9.41, 1.8, 7.8], [1.72, 6.89, 9.03], [5.74, 10.9, 8.5], [10.05, 11.21, 1.11], [4.15, 4.82, 6.32], [2.09, 10.86, 3.93], [5.53, 7.21, 11.31], [0.45, 0.27, 6.58], [1.47, 10.05, 0.81], [3.2, 2.41, 2.91], [4.19, 9.11, 2.33]]}}, "density": {"method": "The volume that VASP's r²SCAN gave after the learned potential's quench.", "known_error": "Against 31 measured amorphous metals it was 3% high on average, and its root-mean-square error in a change was 9%.", "g_per_cm3": 7.78}, "resistivity": {"method": "Calculated by the Kubo–Greenwood formula, in r²SCAN without spin, by our plane-wave PAW DFT code, at 500 eV on a shifted 3×3×3 mesh. The formula's delta function is broadened to a half-width of 0.1 eV at 1/e of its height. The conductivity is averaged over the axes. The structure is VASP's relaxed one, with no thermal motion, so the temperature enters only by the Fermi function. Spin–orbit coupling, localisation beyond the cell, and a real sample's impurities, voids and surfaces are left out.", "known_error": "It narrowly missed our bar on 93 measured amorphous metals with under 40% of Mn, Fe and Co. It was about 10% low on average, and the root-mean-square error of the logarithm was 26% (32% among films), against 53% for one constant. By a split made afterwards, the 71 that are based on transition metals give 21% against 28%, with 83% of clearly different pairs in the right order, where our bar is 85%. All ten that measure over 300 µΩ cm came out at 0.4 to 0.7 of that. Only one of the 93 held nitrogen, and none was a boride or phosphide of an early transition metal.", "cautions": ["Some of these results are doubtful; see the notes after them."], "at_300_k_microohm_cm": 370.0, "at_other_broadenings_microohm_cm": {"0.05 eV": 431.0, "0.2 eV": 349.0, "0.4 eV": 321.0}, "notes_on_the_results": {"cautions": ["In this cell, the program found no broadening at which the conductivity is level at 300 K.", "The ten checked alloys that were calculated at over 200 µΩ cm came out at 0.5 to 1.4 of their measured values, and mostly too low."]}}, "density_of_states": {"method": "Our sums over the same levels, in r²SCAN without spin, by our plane-wave PAW DFT code, each broadened by exp(−x²/s²) with s = 0.15 eV, and counting both spins.", "known_error": "It wasn't checked against measurements. A measured Sommerfeld coefficient is larger than the bare one, by the electrons' coupling to vibrations and spins.", "at_the_fermi_level_per_ev_and_atom": 0.38}, "run_times": ["r²SCAN ground state and Kubo–Greenwood sums in our DFT code (100 atoms): 164 s on 16 vCPUs (AMD EPYC)."]}